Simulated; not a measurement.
{"formula": "Sc3Co2Si4", "space_group": "C2/m", "property": "optical response and colour of a metal", "method": {"name": "r²SCAN", "program": "dft", "known_error": "In our tests on 21 metals, its reflectance near 633 nm missed the measured one by 4 percentage points in the median, but by 19 to 28 in copper, TiN and AuAl₂, and in an earlier test by 38 in VN."}, "notes": ["The spectrum is that of independent particles, without local fields or spin–orbit coupling. The free electrons' damping isn't calculated, but taken as 0.1 eV. The transitions between bands are smeared by 0.1 eV, and their lifetimes, which would smooth peaks and dips, are left out.", "A reflectance is a flat surface's at normal incidence, and the colour is that of its mirror reflection in daylight. They and ε are means over polarisations. The film is free-standing and has that mean ε, and the sunlight is AM1.5G. The sphere is far smaller than the wavelength, and a value for a range is a mean over photon energy.", "The lowest plasmon is taken as the first energy at which ε₁ rises through zero with an ε₂ under 2, or under 5 if that zero is sharp. The strongest peak of energy loss can lie far higher. Over 8 eV ε₁ often grazes zero, so the plasmon can be many eV wide, and another zero could have counted. Its energy hasn't been tested against measurement.", "The remaining notes are on the crystal's structure and ground state.", "r²SCAN puts the magnetic metals Cr, Fe and Co too low in energy beside many of their compounds, so one that has been made can seem unstable, most of all where that element is among its competing phases."], "structure": {"cell": {"a": 9.893, "b": 3.906, "c": 7.46, "beta": 107.41}, "sites": [["Sc", "2a", 0, 0, 0], ["Sc", "4i", 0.3782, 0, 0.3067], ["Co", "4i", 0.3109, 0, 0.6314], ["Si", "4i", 0.0937, 0, 0.4063], ["Si", "4i", 0.2828, 0, 0.9217]], "relaxed_in": "r²SCAN", "starting_structure": "a calculated one from the Alexandria database"}, "values": {"unscreened_plasma_energy_of_free_electrons_eV": 2.77, "least_unscreened_plasma_energy_over_polarisations_eV": 1.94, "polarisation_of_plasmon_and_onset": "in the direction in which the crystal conducts best", "lowest_plasmon_eV": 17.54, "interband_onset_eV": null, "reflectance_percent": {"450 nm": 44, "550 nm": 49, "633 nm": 49, "650 nm": 49}, "permittivity_at_633_nm": {"ε1": 4.1, "ε2": 18}, "interband_ε2": {"0.5 eV": 53, "0.75 eV": 37, "1 eV": 29, "1.25 eV": 24, "1.5 eV": 21, "2 eV": 18, "3 eV": 12, "5 eV": 9.8}, "colour_CIELAB": {"L*": 75, "a*": -2, "b*": 5, "C*": 5}, "sunlight_absorbed_by_an_opaque_piece_percent": 48, "daylight_through_a_10_nm_film_percent": 26, "width_of_hyperbolic_range_eV": 0.0, "absorption_of_a_small_sphere_in_water_um2_per_um3": {"400 to 700 nm": 15, "700 to 1350 nm": 5.9}, "mean_interband_ε2_from_800_to_2500_nm": 31}, "ground_state": {"method": "r²SCAN", "program": "dft", "energy_above_hull_meV_per_atom": 24, "magnetic_order": "none"}, "notes_on_the_results": {"notes": ["The free electrons' plasma energy is 2.77 eV (3.2 at 22° from a, 3.0 along b and 1.9 at 39° from c). The plasmon is given for light polarised in the direction in which the crystal conducts best. That polarisation's ε₁ first rises through zero at 1.25 eV, but with an ε₂ of 19 that is too damped to count as a plasmon. The lowest zero that is sharp, or has little loss, is the plasmon at 17.54 eV.", "For light polarised in the direction in which the crystal conducts best, the ε₂ of the transitions between bands is already over 1 at 0.3 eV, the lowest energy that is looked at, so no onset is given. A clear window, in which it stays under 1 just above the plasmon, is looked for only where the plasmon lies under 5 eV.", "At 633 nm, depending on the polarisation, the reflectance runs from 45 to 53%, a contrast of 9 points by the unrounded values.", "The absorption of a small sphere of it in water has no strong, clear peak between 0.5 and 5 eV, but rises to 45 μm² per μm³ by 5 eV. The sphere's plasmon needs ε₁ near −3.5 and a small ε₂.", "From 0.3 eV, the lowest energy that is looked at, to 1.69 eV, ε₁ is negative for one polarisation and positive for another, and that is the widest of several such stretches. But to count as hyperbolic it has to be larger in size than ε₂ in both, and no such range is 0.05 eV wide. Within that stretch it comes nearest at 0.62 eV, where ε is −18 + 52i at 22° from a and 11 + 29i at 39° from c."]}, "run_times": {"this_property": ["r²SCAN single point with independent-particle optics (9 atoms, 480 k-points, 240-point k-mesh for the optics, 111 bands, k·p interpolation between the k-points): 2.0 min on 4 vCPUs (AMD EPYC)."]}}